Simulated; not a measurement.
{"formula": "RhInSn2", "space_group": "Cmcm", "property": "orbital make-up of the electronic states", "method": {"name": "r²SCAN, with Löwdin's projections of the states", "program": "our DFT code", "known_error": "In our tests on 61 crystals, our DFT code and VASP agreed within 0.05 eV on a centre and 1 point on a share nine times in ten, but another choice of orbitals often changes a share by 10 to 60% of itself, and typically moves a centre by 0.1 eV, or by 0.3 for an early metal's d and 0.7 for a metal's p."}, "notes": ["Our DFT code projects the states on free atoms' orbitals, made orthogonal by Löwdin's method, and our own script averages over energy, so counts and shares are approximate.", "A shell's centre is the mean energy of the middle 80% of its filled states, over all its element's atoms, and its marks are the means around their 10% and 90% points. Its count includes its share of the bonds, so a formally empty shell has one too.", "Energies are from the Fermi level, and states are counted down to −12 eV, or −17 for In 5s, In 5p, Sn 5s and Sn 5p. A shell may have gaps between its marks, so its centre is a mean and needn't be a level. Weight in a distant band can pull a mark far out, and the centre too.", "Densities of states are of both spins, and are converged to about 5%, except beside narrow peaks and in dips. Those at the Fermi level are averaged over about 0.1 eV, so beside a steep edge they take in its tail.", "The rest of the states lies in shells that aren't named, such as most elements' outer s, or in no orbital, as between the atoms. Most metals' empty p shells aren't projected on, so their neighbours' counts and shares take in part of that weight.", "These states are calculated without spin–orbit coupling, which would split In 5p and Sn 5p.", "The remaining notes are on the crystal's structure and ground state.", "r²SCAN puts grey tin, the reference for Sn, about 0.1 eV per atom too far below white tin, the metal (against the real difference in Mehl et al., arXiv:2010.07168). So a metal's formation energy can be about 0.1 eV too high for each Sn atom, as our fit to measured intermetallics also finds, with a wide scatter. That changes its energy above the hull only where elemental Sn is a competing phase."], "values": {"filled_shells": {"Rh 4d": {"electrons_per_atom": 8.5, "centre_eV": -2.9, "lower_mark_eV": -4.7, "upper_mark_eV": -1.5}, "In 5s": {"electrons_per_atom": 1.3, "centre_eV": -5.22, "lower_mark_eV": -8.7, "upper_mark_eV": -1.2}, "In 5p": {"electrons_per_atom": 1.7, "centre_eV": -4.38, "lower_mark_eV": -9.8, "upper_mark_eV": -1.1}, "Sn 5s": {"electrons_per_atom": 1.4, "centre_eV": -7.63, "lower_mark_eV": -10.6, "upper_mark_eV": -2.5}, "Sn 5p": {"electrons_per_atom": 2.5, "centre_eV": -3.97, "lower_mark_eV": -8.3, "upper_mark_eV": -1.1}}, "states_at_the_fermi_level_per_eV_per_atom": 0.36, "mean_states_per_eV_per_atom_in_ranges_from_the_fermi_level": {"−1.5 to 0 eV": 0.37, "−0.3 to 0 eV": 0.27, "0 to 0.3 eV": 0.45, "0 to 1.5 eV": 0.47}, "shares_at_the_fermi_level_percent": {"Rh 4d": 35, "Sn 5p": 21, "Sn 5s": 19, "In 5p": 11, "In 5s": 10, "the rest": 3}, "states_at_the_fermi_level_per_eV_per_atom_of_its_element": {"Rh 4d": 0.52, "In 5s": 0.15, "In 5p": 0.15, "Sn 5s": 0.14, "Sn 5p": 0.15}}, "structure": {"cell": {"a": 4.161, "b": 9.692, "c": 8.537}, "sites": [["Rh", "4c", 0, 0.2152, 0.25], ["In", "4c", 0, 0.9284, 0.25], ["Sn", "8f", 0, 0.356, 0.5485]], "relaxed_in": "r²SCAN", "starting_structure": "a calculated one from the Alexandria database"}, "ground_state": {"method": "r²SCAN", "program": "our DFT code", "energy_above_hull_meV_per_atom": 127, "magnetic_order": "none"}, "notes_on_the_results": {"notes": ["Within 1.5 eV of the Fermi level the density of states, per eV and atom and averaged over about 0.1 eV, is highest (0.52) at +0.50 eV. Within 1.5 eV of the Fermi level it is lowest (0.23) at −0.30 eV."]}, "run_times": {"this_property": ["Our DFT code, r²SCAN single point with density of states (8 atoms, 324 k-points, 2,312-point k-mesh for the density of states): 25 s on 16 vCPUs (AMD EPYC)."]}}